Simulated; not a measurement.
{"formula": "Tl2Mg(SeO4)2·6H2O", "space_group": "P2_1/c", "property": "relaxed structure and formation energy", "method": {"name": "r²SCAN", "program": "our DFT code", "known_error": "On oxides and halides in our tests, it missed measured formation enthalpies by 0.07 eV per atom and volumes by 1% on average. Its competing phases and elements may have used any of our builds. Put on one zero, their energies agreed within 0.13 meV per atom in nine of ten, but about one magnetic run in fifty ended in another state."}, "notes": ["The values with spin–orbit coupling rest on a further run, with no atom moved. All the others leave it out. In our tests on six compounds, our DFT code and VASP differed by 0.01 eV per atom on average in the coupling's effect on the formation energy.", "The hull is built from a list of measured and predicted phases of these elements, in the same method. Most of those were relaxed by a learned potential and then loosely by DFT, which in a few left the potential's cell as it was.", "Without spin–orbit coupling, which lowers free atoms of Tl, Pb, Bi and Po, the cohesive energy is too high.", "The formation energy leaves out zero-point energy, which matters with so much hydrogen.", "A label such as H1 counts that element's sites, in the structure's order.", "Our list of phases has no other structure of this formula, so none was compared.", "The gap in r²SCAN is typically 20 to 30% too narrow, by our tests.", "With spin–orbit coupling a gap in r²SCAN is usually too narrow, so it needn't be nearer the real one than the gap without."], "caution": "Some of these results are doubtful; see the notes after them.", "values": {"formation_energy_eV_per_atom": -1.134, "energy_above_hull_meV_per_atom": 0, "cohesive_energy_eV_per_atom": 3.67, "band_gap_eV": 4.58, "gap_is_direct": false, "least_direct_gap_eV": 4.6, "density_g_per_cm3": 3.85, "volume_Å3_per_atom": 11.5, "magnetic_order": "none", "formation_energy_with_spin_orbit_eV_per_atom": -1.121, "band_gap_with_spin_orbit_eV": 4.42, "least_direct_gap_with_spin_orbit_eV": 4.44, "dimensions_of_bonding": 3, "is_polar": false, "nearest_neighbours_Å": {"H–O": 0.98, "Se–O": 1.64, "Mg–O": 2.03, "Tl–O": 2.78}, "neighbours": {"Tl": "8 O at 2.78 to 3.33 Å [1 more O at 3.67 Å]", "Mg": "6 O (2 at 2.03, 2 at 2.08 and 2 at 2.10 Å) [MgO₆ octahedron]", "H1, H2, H5 and H6": "1 O at 0.98 Å, facing 1 O at 1.71 to 1.75 Å (O–H···O 171 to 177°)", "H3 and H4": "1 O at 0.98 Å, facing 1 O at 1.78 to 1.82 Å (O–H···O 172°)", "Se": "4 O (1 at 1.64, 2 at 1.65 and 1 at 1.66 Å) [SeO₄ tetrahedron]", "O1 and O3": "2 H at 0.98 Å (106 to 107° apart), 1 Mg at 2.08 to 2.10 Å and 1 Tl at 3.15 to 3.26 Å", "O2 and O6": "1 Se at 1.65 to 1.66 Å and 1 Tl at 2.78 to 2.91 Å (Se–O–Tl 110 to 115°)", "O4": "1 Se at 1.64 Å and 2 Tl at 3.15 and 3.33 Å", "O5": "2 H at 0.98 Å (106° apart) and 1 Mg at 2.03 Å", "O7": "1 Se at 1.65 Å and 2 Tl at 2.94 and 2.97 Å"}, "shortest_distances_of_other_pairs_Å": {"Tl–Se": 3.62}, "lowest_mixture_of_other_formulas": [{"formula": "MgSeO4·5H2O", "space_group": "P-1", "share_of_atoms": 0.677, "formation_energy_eV_per_atom": -1.21, "structure_is_by_analogy": true}, {"formula": "Tl2SeO4", "space_group": "P2_12_12_1", "share_of_atoms": 0.226, "formation_energy_eV_per_atom": -0.91, "structure_is_from": "the Materials Project"}, {"formula": "H2O", "space_group": "Cmc2_1", "share_of_atoms": 0.097, "formation_energy_eV_per_atom": -1.045, "structure_is_from": "the Materials Project"}], "energy_above_that_mixture_meV_per_atom": -8}, "measured": ["Measured at 295 K: a = 6.292 Å, b = 12.634 Å, c = 9.434 Å and β = 105.72° (Euler et al., Zeitschrift für Kristallographie - New Crystal Structures, 2009; COD 8103026). The relaxed volume is 1.2% smaller. In the measured cell, the relaxed fractional coordinates put every atom but H within 0.09 Å of its measured place, and every H within 0.31 Å. A measured place of H is often rough, above all where it was found with X-rays, which hardly see H and put it too near the atom that it is bonded to.", "Measured: volume 11.64 Å³/atom (295 K, diffraction)."], "structure": {"cell": {"a": 6.299, "b": 12.543, "c": 9.35, "beta": 105.1}, "sites": [["Tl", "4e", 0.3473, 0.1558, 0.6361], ["Mg", "2a", 0, 0, 0], ["H", "4e", 0.0037, 0.1864, 0.8584], ["H", "4e", 0.0674, 0.5973, 0.7622], ["H", "4e", 0.0975, 0.1227, 0.2452], ["H", "4e", 0.3192, 0.0849, 0.2125], ["H", "4e", 0.3387, 0.5569, 0.4011], ["H", "4e", 0.3313, 0.6399, 0.5243], ["Se", "4e", 0.2671, 0.6341, 0.0904], ["O", "4e", 0.0266, 0.1111, 0.838], ["O", "4e", 0.0324, 0.677, 0.1181], ["O", "4e", 0.1656, 0.1039, 0.1658], ["O", "4e", 0.2244, 0.5658, 0.9357], ["O", "4e", 0.2911, 0.5666, 0.4919], ["O", "4e", 0.3948, 0.5554, 0.228], ["O", "4e", 0.43, 0.7364, 0.0856]], "relaxed_in": "r²SCAN", "before_relaxation": {"source": "a measured one from the Crystallography Open Database", "space_group": "P2_1/c", "cell": {"a": 6.292, "b": 12.634, "c": 9.434, "beta": 105.72}, "sites": [["Tl", "4e", 0.3509, 0.1516, 0.631], ["Mg", "2a", 0, 0, 0], ["H", "4e", 0.0056, 0.1653, 0.8536], ["H", "4e", 0.047, 0.5999, 0.7442], ["H", "4e", 0.1119, 0.1207, 0.2173], ["H", "4e", 0.2837, 0.0891, 0.2005], ["H", "4e", 0.3285, 0.5588, 0.4275], ["H", "4e", 0.335, 0.6266, 0.5215], ["Se", "4e", 0.2615, 0.636, 0.0914], ["O", "4e", 0.026, 0.1096, 0.8397], ["O", "4e", 0.0306, 0.6795, 0.1204], ["O", "4e", 0.1655, 0.1025, 0.1638], ["O", "4e", 0.2157, 0.5704, 0.9385], ["O", "4e", 0.2915, 0.5667, 0.4922], ["O", "4e", 0.3892, 0.559, 0.2257], ["O", "4e", 0.4264, 0.7354, 0.0858]]}}, "notes_on_the_results": {"notes": ["DFT reaches this structure both by itself and after a learned potential has taken the relaxation's first steps. No distortion of lower symmetry was looked for, except any that an order of spins or orbitals brings, so the crystal may be unstable against one.", "Through its 8 O, Tl shares edges with 1 Tl and 2 Se, and corners with 2 Tl, 2 Mg and 2 Se. Through its 6 O, Mg shares corners with 4 Tl. Through its 4 O, Se shares edges with 2 Tl, and corners with 2 Tl.", "The formation energy is relative to hcp Tl, hcp Mg, H₂ molecules, trigonal Se and O₂ molecules.", "The relaxed crystal is itself among the listed phases, one from the Materials Project, and the Materials Project or the COD lists a sample in its space group.", "No moments survive from a start with parallel spins.", "The band gap is indirect, from a point near k = (0.36, 0, 0) to the zone-boundary point k = (0.5, 0, 0). At their nearest, the two edges' k-points lie 0.14 Å⁻¹ apart. The least direct gap lies at the zone-boundary point k = (0.5, 0, 0). Here k is in the reciprocal axes of the conventional cell.", "Its band edges weren't searched for again with spin–orbit coupling, so its gap with that may be too wide."]}, "run_times": {"relaxation_and_ground_state": ["The learned potential PET-MAD, first guess at the structure, which DFT may not use (62 atoms): 16 s on 4 vCPUs (Intel Xeon).", "Our DFT code, r²SCAN single point, 3 runs (62 atoms, 12 k-points): from 12 s to 16 s (spin-polarised) on 16 vCPUs (AMD EPYC), summing to 43 s.", "Our DFT code, r²SCAN relaxation, 4 runs (62 atoms): from 20 s (12 k-points, 5 steps) to 30 s (12 k-points, 9 steps) on 16 vCPUs (AMD EPYC), summing to 99 s.", "Our DFT code, r²SCAN single point with band energies, 3 runs (62 atoms, 12 k-points): from 17 s (bands at 19 k-points) to 41 s (bands at 70 k-points) on 16 vCPUs (AMD EPYC), summing to 78 s.", "Our DFT code, r²SCAN+SOC single point with band energies (62 atoms, 12 k-points, bands at 14 k-points): 39 s on 16 vCPUs (AMD EPYC).", "Together these used 70 vCPU-minutes."]}}